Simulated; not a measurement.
{"formula": "CsLaGeI6", "space_group": "P312", "property": "Bader charges", "method": {"name": "r²SCAN+rVV10, with Bader's analysis of the density", "program": "our DFT code", "known_error": "In our tests on over 100 crystals, our DFT code's and VASP's mean charges of an element differed by 0.01 e in the median, and by about 0.3 e at most, in perchlorates, where our DFT code's match a calculation with all the electrons."}, "notes": ["A Bader charge is not an oxidation state: in a salt it's usually smaller, and in an alloy it also counts how the atoms share the space.", "Our own script averages the atoms' charges, and gives any maximum of the density on a bond between two like atoms of a non-metal or metalloid to those atoms.", "The values leave out spin–orbit coupling.", "The remaining notes are on the crystal's structure and ground state.", "The gap of a halide in r²SCAN+rVV10 is typically 25 to 35% too narrow, by our tests.", "With spin–orbit coupling a gap in r²SCAN+rVV10 is usually too narrow, so it needn't be nearer the real one than the gap without."], "structure": {"cell": {"a": 8.039, "c": 7.888}, "sites": [["Cs", "1a", 0, 0, 0], ["La", "1d", "1/3", "2/3", 0.5], ["Ge", "1f", "2/3", "1/3", 0.5], ["I", "6l", 0.3902, 0.0155, 0.7286]], "relaxed_in": "r²SCAN+rVV10", "starting_structure": "a calculated one from the Alexandria database"}, "values": {"mean_charges_e": {"Cs": 0.84, "La": 1.88, "Ge": 0.8, "I": -0.59}, "mean_basin_volumes_Å3": {"Cs": 41.6, "La": 23.4, "Ge": 19.5, "I": 55.4}}, "ground_state": {"method": "r²SCAN+rVV10", "program": "our DFT code", "energy_above_hull_meV_per_atom": 74, "magnetic_order": "none"}, "notes_on_the_results": {"notes": ["The basins leave out 5% of the cell, where the density is under 0.001 electrons per bohr³."]}, "run_times": {"this_property": ["Our DFT code, r²SCAN+rVV10 single point with Bader charges (9 atoms, 5×5×5 k-mesh): 91 s on 4 vCPUs (Intel Xeon)."]}}